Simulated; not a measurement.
{"formula": "Sm3MnAlS7", "space_group": "P6_3", "property": "piezoelectric response", "method": {"name": "r²SCAN, from the Berry phases and stresses of strained cells, the Born charges and the vibrations at Γ, at 0 K, with those charges from Berry phases, and with the electronic permittivity in HSE06, in its magnetic order", "program": "our DFT code", "known_error": "In our tests of r²SCAN on three crystals like wurtzite, d₃₃ was 2 to 20% from the measured one, and a soft crystal's coefficients, or those whose electrons' and atoms' parts largely cancel, can be much further off; none of those tests used our PAW files with 4f in the core or was on a magnet."}, "notes": ["The coefficients are the independent ones of one domain, in Voigt's notation, with x along a and y in the plane of a and b. e is for a held strain, and d for a free crystal. Both change sign in the inverted crystal.", "The remaining notes are on the crystal's structure and ground state.", "Sm is calculated as trivalent, with its 4f electrons held in the core, so their moment and levels are left out. Its PAW file is pslibrary's, regenerated with an added f projector that was set by agreement with VASP.", "Sm's empty 4f level may really lie below the conduction band, and narrow the gap.", "r²SCAN can choose the wrong magnetic order, or give one to a crystal that really has none."], "caution": "Some of these results are doubtful; see the notes after them.", "values": {"largest_longitudinal_e_C_per_m2": 1.38, "largest_longitudinal_d_pC_per_N": 25.5, "largest_shear_d_pC_per_N": 26.1, "size_of_hydrostatic_d_pC_per_N": 9.0, "largest_longitudinal_g_mV_m_per_N": 135, "largest_thickness_coupling_k2_percent": 12.7, "largest_shear_thickness_coupling_k2_percent": 9.1, "largest_clamped_film_e31f_C_per_m2": 0.79, "largest_harvesting_figure_GPa": 3.5, "e_C_per_m2": {"e14": -0.02, "e15": 0.04, "e31": 0.01, "e33": -1.38}, "d_pC_per_N": {"d14": -0.5, "d15": 1.0, "d31": 8.2, "d33": -25.5}, "elastic_constants_GPa": {"C11": 114, "C12": 35.9, "C13": 48.1, "C33": 85.2, "C44": 41.4}}, "structure": {"cell": {"a": 9.856, "c": 6.156}, "sites": [["Sm", "6c", 0.15, 0.3784, 0], ["Mn", "2a", 0, 0, 0.3104], ["Al", "2b", "1/3", "2/3", 0.4221], ["S", "2b", "1/3", "2/3", 0.784], ["S", "6c", 0.0954, 0.5745, 0.2715], ["S", "6c", 0.0991, 0.2397, 0.5751]], "relaxed_in": "r²SCAN", "starting_structure": "a calculated one from the Materials Project"}, "ground_state": {"method": "r²SCAN", "program": "our DFT code", "energy_above_hull_meV_per_atom": 0, "magnetic_order_without_4f_moments": "antiferromagnetic"}, "notes_on_the_results": {"notes": ["Perturbation theory here doesn't take r²SCAN with spin, so the electronic permittivity, on which k² and g rest in part, is HSE06's. The field's k-mesh was a little too coarse. So HSE06's response is corrected by half of the change that PBEsol+U shows from that mesh to a converged one, since HSE06's electronic permittivity changed by about that share in our tests. Uncorrected, the mean electronic permittivity is 6.21. In our tests HSE06's electronic permittivity was 5% below the measured one in MnO, and 7 to 25% below PBEsol+U's in four oxides.", "The longitudinal e is largest in size along c, at −1.38 C/m². Of that, −0.12 comes from the electrons with the atoms held, and −1.26 from the atoms' shifts, to which the vibration at 172 cm⁻¹ (47% S, 41% Sm and 10% Mn, by kinetic energy) gives −0.77.", "A plate's most nearly longitudinal thickness vibration has a coupling k² of up to 12.7%, with the plate's normal along c. Along it, the static permittivity with the cell held is 17.3, and the stiffness against stretching is 85 GPa. A shear thickness vibration's k² is up to 9.1%, with the normal along any direction 33° from c. Its motion is along (x, y, z) = (0.77, 0.00, −0.64) if the normal lies between x and z, with an e of 0.63 C/m² in size and a stiffness at zero field of 26.5 GPa. The static permittivity along that normal is 16.8.", "In a film that its substrate holds in the plane, the transverse coefficient e₃₁,f, which is the charge on its faces for a stretch in the plane, is up to 0.79 C/m² in size, with the film's normal along c. With that normal, e₃₁,f is +0.79 C/m² for any stretch in the plane. Of the +0.79, +0.08 comes from the electrons with the atoms held, and +0.71 from the atoms' shifts. The harvesting figure e₃₁,f²/ε is up to 3.5 GPa, with the normal along c, where the film's relative permittivity is 19.9.", "In size, the largest longitudinal d is 25.5 pC/N, along c. The largest voltage coefficient g of a plate with electrodes on its faces, which is d over the free crystal's permittivity, both along its normal, is 135 mV m/N, along c. The largest shear coefficient of any cut is 26.1 pC/N in size, with the field along any direction 35° from c, and the shear in a plane that contains the field. The hydrostatic coefficient, which is the polarisation that an equal pressure on all sides gives, is 9.0 pC/N in size. For a field along the polar axis, in whichever sense gives the larger result, the least of the three principal strain coefficients is −8.2 pC/N.", "For comparison, the crystal was relaxed again and calculated wholly in PBEsol, with a U of 3.9 eV on Mn. Its volume there is 3.4% smaller. Its gap on the k-mesh is then 2.14 eV. That gives a largest longitudinal e of 1.51 C/m² and d of 39.0 pC/N. That relaxation, and any run in PBEsol with phonons or Berry phases, count in this record's times, but not in its values.", "The remaining notes are on the crystal's structure and ground state.", "Without a U, the gap in r²SCAN of a compound with moments on an open d shell can be several times too narrow."]}, "run_times": {"this_property": ["Our DFT code, r²SCAN finite-difference Γ-point phonons with their ground state (24 atoms, 45 k-points, spin-polarised): 24 min on 16 vCPUs (AMD EPYC).", "Our DFT code, r²SCAN single point with Berry-phase polarisation, 30 runs (24 atoms, spin-polarised): from 21 s (45 k-points) to 1.8 min (96 k-points) on 16 vCPUs, summing to 20 min.", "Our DFT code, HSE06 single point (24 atoms, 12 k-points, spin-polarised): 4.3 min on 16 vCPUs (AMD EPYC).", "Our DFT code, HSE06 DFPT permittivity and Born charges with their ground state (24 atoms, 12 k-points, spin-polarised): 34 min on 32 vCPUs (Intel Xeon).", "Our DFT code, PBEsol+U single point (24 atoms, 36 k-points, spin-polarised): 53 s on 4 vCPUs (AMD EPYC).", "Our DFT code, PBEsol+U single point, 2 runs (24 atoms, 96 k-points, spin-polarised): 30 to 32 s each on 16 vCPUs (AMD EPYC).", "Our DFT code, PBEsol+U single point with band energies, 6 runs (24 atoms, 96 k-points, spin-polarised): from 68 s to 92 s (both of those: bands at 61 k-points) on 16 vCPUs (AMD EPYC), summing to 8.0 min.", "Our DFT code, PBEsol+U DFPT permittivity and Born charges with their ground state (24 atoms, 12 k-points, spin-polarised): 99 s on 16 vCPUs (AMD EPYC).", "Our DFT code, PBEsol+U DFPT permittivity and Born charges with their ground state (24 atoms, 45 k-points, 288-point k-mesh for the field's response in a reduced basis, spin-polarised): 6.8 min on 32 vCPUs (Intel Xeon).", "Our DFT code, PBEsol+U relaxation (24 atoms, 36 k-points, spin-polarised, 8 steps): 2.0 min on 16 vCPUs (AMD EPYC).", "Our DFT code, PBEsol+U DFPT Γ-point phonons, permittivity and Born charges with their ground state (24 atoms, 45 k-points, 288-point k-mesh for the field's response in a reduced basis, spin-polarised): 16 min on 32 vCPUs (Intel Xeon).", "Our DFT code, PBEsol+U single point with Berry-phase polarisation, 3 runs (24 atoms, 36 k-points, spin-polarised): 3.8 to 3.9 min each on 4 vCPUs (AMD EPYC), summing to 11 min.", "Our DFT code, PBEsol+U single point with Berry-phase polarisation, 2 runs (24 atoms, 36 k-points, spin-polarised): 1.7 to 1.9 min each on 16 vCPUs (AMD EPYC).", "Together these used 49 vCPU-hours."]}}